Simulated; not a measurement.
{"formula": "Sr2ZrO4", "space_group": "I4/mmm", "property": "Seebeck coefficient against doping and temperature", "of": {"carriers": "holes"}, "method": {"name": "Boltzmann equation at a constant relaxation time, on r²SCAN's bands with spin–orbit coupling", "program": "The DFT code and BoltzTraP2 26.3.1", "known_error": "In our only tests with gaps over 1 eV in r²SCAN, on three oxides and TiCoSb, whose gaps reach 2.2 eV, it fell short of all 14 measured coefficients, typically by a third."}, "notes": ["BoltzTraP2 interpolated the bands from 186 k-points that symmetry leaves distinct, and misses further points near the edges by about 1 meV.", "Each mass is that of one parabolic band with as many holes and the same conductivity or Seebeck coefficient.", "The values without an axis are for grains of all orientations side by side.", "While one sign of carrier conducts, the coefficient depends on how the relaxation time changes with energy, and not on its length. The second set of values has scattering in proportion to the density of states, which in doped crystals missed measurements by more, nearly always falling short, and sometimes had the wrong sign.", "Doping only moves the Fermi level in the static crystal's bands, which is crude at 10²¹ per cm³. Phonon drag and polarons are left out, and whether the crystal can be so doped or so heated isn't calculated.", "The remaining notes are on the crystal's structure and ground state.", "The gap in r²SCAN is typically 20 to 30% too narrow, by our tests."], "caution": "Some of these results are doubtful; see the notes after them.", "values": {"net_doping_per_cm3": [1e+18, 1e+19, 1e+20, 1e+21], "seebeck_coefficient_microvolt_per_K": {"300 K": [644, 447, 255, 100], "600 K": [749, 551, 355, 173], "900 K": [815, 617, 419, 229]}, "seebeck_coefficient_with_scattering_by_density_of_states_microvolt_per_K": {"300 K": [581, 383, 195, 35], "600 K": [674, 476, 280, 94], "900 K": [736, 538, 341, 149]}, "seebeck_coefficient_by_axis_microvolt_per_K": {"a": {"300 K": [640, 442, 249, 88], "600 K": [742, 543, 347, 168], "900 K": [817, 619, 422, 235]}, "c": {"300 K": [649, 451, 260, 109], "600 K": [755, 557, 361, 177], "900 K": [813, 615, 417, 225]}}, "conductivity_over_relaxation_time_1e18_per_ohm_m_s": {"300 K": [0.017, 0.17, 1.7, 15], "600 K": [0.012, 0.12, 1.2, 11], "900 K": [0.0085, 0.085, 0.84, 7.6]}, "conductivity_over_relaxation_time_by_axis_1e18_per_ohm_m_s": {"a": {"300 K": [0.012, 0.12, 1.2, 9.7], "600 K": [0.0083, 0.083, 0.81, 6.8], "900 K": [0.0055, 0.055, 0.55, 4.9]}, "c": {"300 K": [0.027, 0.27, 2.6, 25], "600 K": [0.021, 0.21, 2.1, 18], "900 K": [0.014, 0.14, 1.4, 13]}}, "fermi_level_below_the_valence_band_top_eV": {"300 K": [-0.13, -0.07, 0.0, 0.1], "600 K": [-0.33, -0.21, -0.09, 0.05], "900 K": [-0.56, -0.38, -0.2, -0.01]}, "conductivity_mass_in_electron_masses": {"300 K": [1.7, 1.7, 1.7, 1.9], "600 K": [2.3, 2.3, 2.3, 2.7], "900 K": [3.3, 3.3, 3.4, 3.7]}, "seebeck_mass_in_electron_masses": {"300 K": [3.2, 3.2, 3.3, 3.6], "600 K": [3.6, 3.6, 3.6, 3.8], "900 K": [4.0, 4.0, 4.0, 4.1]}, "highest_power_factor_over_relaxation_time_1e10_W_per_m_K2_s": {"300 K": 15, "600 K": 32, "900 K": 40}, "doping_at_that_power_factor_per_cm3": {"300 K": 6e+20, "600 K": 1e+21, "900 K": 1e+21}, "seebeck_coefficient_at_that_power_factor_microvolt_per_K": {"300 K": 129, "600 K": 173, "900 K": 229}, "gap_of_these_bands_eV": 3.77}, "structure": {"cell": {"a": 4.12, "c": 12.752}, "sites": [["Sr", "4e", 0, 0, 0.3528], ["Zr", "2a", 0, 0, 0], ["O", "4c", 0, 0.5, 0], ["O", "4e", 0, 0, 0.1653]], "relaxed_in": "r²SCAN", "starting_structure": "a calculated one from the Materials Project"}, "ground_state": {"method": "r²SCAN", "program": "dft", "energy_above_hull_meV_per_atom": 34, "magnetic_order": "none"}, "notes_on_the_results": {"notes": ["The bands have a gap of 3.77 eV, against a gap of 3.77 eV without spin–orbit coupling.", "Within 0.3 eV of their top, the valence bands have maxima at the zone-boundary point k = (0.5, 0.5, 0) (2 valleys), at Γ (one valley, 0.12 eV lower), at Γ (one valley, 0.25 eV lower) and at Γ (one valley, 0.29 eV lower). Here k is in the reciprocal axes of the conventional cell. Valleys with a barrier of under 15 meV between them count as one.", "The highest power factor is sought among the dopings of 10¹⁷ to 10²¹ per cm³ that give the coefficient the carriers' own sign, and leave the Fermi level within 0.5 eV of the gap. At 600 and 900 K it is still rising at one of those limits.", "The remaining notes are on the crystal's structure and ground state.", "Another structure of this formula, one built by analogy in space group P4_2/ncm, lies 20 meV per atom below the crystal."]}, "run_times": {"this_property": ["r²SCAN+SOC single point with band energies, 3 runs (7 atoms, 100 k-points): from 8 s (bands at 48 k-points) to 9 s (bands at 71 k-points) on 16 vCPUs (AMD EPYC), summing to 26 s.", "BoltzTraP2, band interpolation and Boltzmann transport (7 atoms, 11 bands, 186 irreducible k-points): 6 s on 4 vCPUs (Intel Xeon).", "BoltzTraP2, band interpolation and search for valleys (7 atoms, 11 bands, 186 irreducible k-points): 4 s on 4 vCPUs (Intel Xeon).", "Together these used 7.6 vCPU-minutes."]}}